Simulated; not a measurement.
{"formula": "Re2O4Cl5", "space_group": "P1", "property": "phonon spectrum", "method": {"name": "harmonic phonons by finite displacements in r²SCAN+rVV10", "program": "The DFT code for the forces and phonopy 4.13 for the interpolation, with our own scripts for the force constants and sums", "known_error": "In our tests of r²SCAN on magnetic insulators, mostly with a U, the highest optical frequency at Γ, without any longitudinal shift, was typically 1% from the measured one and at worst 35% (17 crystals), and the entropy, which lacks the spins' part, up to 22% too low (4)."}, "notes": ["The force constants are from frozen waves at 8 distinct wavevectors, on a superlattice that is at least 11 Å across.", "The LO–TO splitting is from Born charges and ε∞ found by perturbation theory with PBEsol+U, on the crystal as relaxed in PBEsol+U, with a U of 2.5 eV on Re, so the longitudinal modes and the highest frequency are less sure than the rest.", "The optical frequencies at Γ are without the shift of the longitudinal modes.", "The sums over the modes are given whether or not the crystal survives to each temperature, and leave out anharmonicity, thermal expansion and the spins' part.", "The low modes, which move whole molecules or free atoms against one another, weren't tested against measurement.", "An instability between the calculated wavevectors could be missed, as could a weak one to a uniform strain.", "The Debye temperature is that of a Debye spectrum with the same mean frequency, and can lie far from the usual one, which rests on the sound waves.", "Wavevectors q are in the reciprocal axes of the conventional cell.", "The values leave out spin–orbit coupling.", "The remaining notes are on the crystal's structure and ground state.", "r²SCAN+rVV10 can choose the wrong magnetic order, or give one to a crystal that really has none."], "caution": "Some of these results are doubtful; see the notes after them.", "values": {"has_imaginary_modes": false, "highest_frequency_cm-1": 1070, "optical_frequencies_at_gamma_cm-1": [33, 50, 50, 59, 68, 76, 96, 115, 124, 142, 159, 163, 172, 198, 212, 232, 261, 271, 306, 325, 346, 351, 354, 364, 392, 462, 937, 1007, 1045, 1065], "highest_longitudinal_frequency_at_gamma_cm-1": 1070, "frequencies_at_zone_boundary_cm-1": {"q = (0, 1/2, 0)": [19, 25, 32, 36, 45, 58, 68, 72, 82, 98, 110, 114, 137, 161, 165, 176, 198, 211, 230, 263, 269, 309, 326, 343, 352, 360, 372, 392, 464, 946, 1008, 1049, 1066], "q = (1/2, 0, 1/2)": [22, 28, 34, 44, 48, 53, 59, 69, 78, 96, 121, 123, 134, 159, 163, 173, 198, 212, 233, 261, 272, 308, 320, 347, 357, 365, 371, 390, 464, 940, 1012, 1045, 1067], "q = (1/2, 1/2, 1/2)": [23, 26, 34, 42, 49, 55, 65, 76, 86, 98, 111, 115, 140, 159, 165, 171, 197, 212, 229, 262, 271, 309, 327, 348, 356, 364, 367, 388, 464, 935, 1013, 1047, 1066], "q = (0, 0, 1/2)": [23, 25, 30, 35, 39, 42, 60, 78, 80, 95, 109, 124, 139, 161, 165, 174, 197, 215, 233, 262, 271, 306, 322, 347, 351, 362, 373, 391, 464, 956, 1008, 1044, 1067], "q = (1/2, 0, 0)": [25, 28, 35, 46, 50, 59, 61, 69, 77, 94, 113, 122, 139, 158, 164, 171, 198, 213, 233, 261, 271, 308, 324, 346, 353, 362, 372, 390, 464, 938, 1014, 1046, 1066], "q = (1/2, 1/2, 0)": [25, 36, 40, 46, 52, 56, 64, 75, 80, 99, 111, 113, 137, 160, 164, 173, 197, 211, 230, 262, 270, 309, 330, 350, 352, 360, 365, 389, 464, 938, 1011, 1047, 1067], "q = (0, 1/2, 1/2)": [25, 30, 37, 38, 44, 46, 65, 71, 85, 97, 107, 115, 145, 160, 166, 172, 198, 211, 230, 263, 270, 310, 323, 343, 357, 365, 371, 390, 465, 938, 1008, 1048, 1066]}, "dispersion_cm-1": {"(ζ, 0, 0)": {"ζ = 0": [0, 0, 0, 34, 50, 50, 60, 68, 77, 98, 115, 124, 143, 159, 164, 173, 198, 214, 232, 262, 272, 306, 325, 347, 354, 360, 368, 393, 464, 940, 1011, 1045, 1067], "ζ = 1/4*": [12, 22, 28, 44, 50, 53, 59, 69, 76, 96, 114, 122, 141, 158, 164, 172, 198, 214, 233, 261, 271, 307, 324, 347, 353, 361, 370, 391, 464, 939, 1013, 1046, 1067], "ζ = 1/2": [25, 28, 35, 46, 50, 59, 61, 69, 77, 94, 113, 122, 139, 158, 164, 171, 198, 213, 233, 261, 271, 308, 324, 346, 353, 362, 372, 390, 464, 938, 1014, 1046, 1066]}, "(0, ζ, 0)": {"ζ = 0": [0, 0, 0, 33, 50, 50, 59, 68, 77, 97, 115, 124, 144, 159, 163, 173, 198, 212, 233, 262, 271, 307, 325, 346, 354, 357, 369, 392, 463, 948, 1008, 1047, 1068], "ζ = 1/4*": [8, 14, 25, 39, 42, 55, 64, 71, 80, 96, 112, 120, 141, 160, 163, 174, 198, 212, 231, 263, 270, 308, 325, 345, 353, 358, 371, 392, 464, 947, 1008, 1048, 1067], "ζ = 1/2": [19, 25, 32, 36, 45, 58, 68, 72, 82, 98, 110, 114, 137, 161, 165, 176, 198, 211, 230, 263, 269, 309, 326, 343, 352, 360, 372, 392, 464, 946, 1008, 1049, 1066]}, "(0, 0, ζ)": {"ζ = 0": [0, 0, 0, 34, 50, 50, 59, 69, 76, 98, 115, 124, 144, 159, 163, 174, 198, 212, 232, 262, 271, 306, 325, 347, 352, 359, 371, 392, 464, 954, 1007, 1045, 1066], "ζ = 1/4*": [14, 17, 26, 35, 39, 46, 61, 73, 79, 97, 112, 124, 141, 160, 164, 174, 198, 214, 233, 262, 271, 306, 324, 347, 352, 361, 372, 391, 464, 955, 1007, 1044, 1067], "ζ = 1/2": [23, 25, 30, 35, 39, 42, 60, 78, 80, 95, 109, 124, 139, 161, 165, 174, 197, 215, 233, 262, 271, 306, 322, 347, 351, 362, 373, 391, 464, 956, 1008, 1044, 1067]}}, "density_of_states": {"bin_width_cm-1": 100, "percent_of_modes": [30, 21, 12, 21, 3, 0, 0, 0, 0, 3, 9]}, "mean_frequency_cm-1": 290, "mean_frequency_by_element_cm-1": {"Re": 167, "O": 472, "Cl": 193}, "debye_temperature_of_the_mean_frequency_K": 556, "widest_gap_cm-1": 467, "branch_groups": [{"branches": 9, "range_cm-1": [0, 86], "kinetic_energy_percent": {"Cl": 45, "Re": 39, "O": 16}}, {"branches": 1, "range_cm-1": [93, 99], "kinetic_energy_percent": {"Cl": 54, "Re": 30, "O": 17}}, {"branches": 2, "range_cm-1": [107, 124], "kinetic_energy_percent": {"Cl": 87}}, {"branches": 1, "range_cm-1": [134, 146], "kinetic_energy_percent": {"O": 46, "Cl": 41, "Re": 13}}, {"branches": 3, "range_cm-1": [158, 176], "kinetic_energy_percent": {"Cl": 71, "Re": 16, "O": 13}}, {"branches": 1, "range_cm-1": [197, 199], "kinetic_energy_percent": {"Cl": 96}}, {"branches": 1, "range_cm-1": [211, 215], "kinetic_energy_percent": {"O": 67, "Cl": 29}}, {"branches": 1, "range_cm-1": [229, 233], "kinetic_energy_percent": {"O": 70, "Cl": 19, "Re": 11}}, {"branches": 2, "range_cm-1": [261, 273], "kinetic_energy_percent": {"O": 78, "Cl": 13}}, {"branches": 1, "range_cm-1": [306, 310], "kinetic_energy_percent": {"O": 78, "Cl": 16}}, {"branches": 1, "range_cm-1": [320, 330], "kinetic_energy_percent": {"Cl": 91}}, {"branches": 4, "range_cm-1": [343, 377], "kinetic_energy_percent": {"Cl": 44, "O": 44, "Re": 12}}, {"branches": 1, "range_cm-1": [387, 393], "kinetic_energy_percent": {"Cl": 79, "O": 16}}, {"branches": 1, "range_cm-1": [462, 468], "kinetic_energy_percent": {"Cl": 77, "Re": 20}}, {"branches": 1, "range_cm-1": [935, 960], "kinetic_energy_percent": {"O": 90}}, {"branches": 1, "range_cm-1": [1007, 1015], "kinetic_energy_percent": {"O": 89, "Re": 11}}, {"branches": 1, "range_cm-1": [1044, 1049], "kinetic_energy_percent": {"O": 96}}, {"branches": 1, "range_cm-1": [1065, 1070], "kinetic_energy_percent": {"O": 92}}], "zero_point_energy_meV_per_atom": 53.9, "vibrational_free_energy_meV_per_atom": {"50 K": 52, "100 K": 47, "200 K": 27, "298 K": -2, "600 K": -129, "1000 K": -354}, "vibrational_entropy_J_per_K_mol_atoms": {"50 K": 6.6, "100 K": 13.7, "200 K": 24.5, "298 K": 32.3, "600 K": 47.7, "1000 K": 59.8}, "isochoric_heat_capacity_J_per_K_mol_atoms": {"50 K": 7.7, "100 K": 12.9, "200 K": 18.2, "298 K": 20.5, "600 K": 23.3, "1000 K": 24.3}, "isochoric_specific_heat_at_298_K_J_per_g_K": 0.367, "mean_on_site_force_constant_N_per_m": {"Re": 909, "O": 342, "Cl": 114}, "rms_displacement_along_one_axis_at_298_K_Å": null, "rms_displacement_along_one_axis_at_0_K_Å": null, "rms_displacement_by_axis_at_298_K_Å": null}, "structure": {"cell": {"a": 5.776, "b": 5.838, "c": 7.603, "alpha": 70.55, "beta": 80.14, "gamma": 86.19}, "sites": [["Re", "1a", 0, 0, 0], ["Re", "1a", 0.3357, 0.4797, 0.5611], ["O", "1a", 0.0886, 0.5588, 0.4629], ["O", "1a", 0.2623, 0.299, 0.7935], ["O", "1a", 0.4683, 0.7333, 0.5523], ["O", "1a", 0.814, 0.7908, 0.1465], ["Cl", "1a", 0.1292, 0.1473, 0.209], ["Cl", "1a", 0.3409, 0.7778, 0.9923], ["Cl", "1a", 0.5779, 0.2847, 0.4046], ["Cl", "1a", 0.7539, 0.3314, 0.9267], ["Cl", "1a", 0.9595, 0.9533, 0.7173]], "relaxed_in": "r²SCAN+rVV10", "starting_structure": "a calculated one from the Materials Project"}, "ground_state": {"method": "r²SCAN+rVV10", "program": "dft", "energy_above_hull_meV_per_atom": 6, "magnetic_order": "ferromagnetic", "kind_of_order_is_decided_in_this_method": false}, "notes_on_the_results": {"notes": ["No mode is imaginary at the wavevectors that were calculated. Between them the interpolation dips to 7i cm⁻¹ in a few modes, which is probably its own error. Calculated directly at q = (1/8, −1/4, 1/8), where it gave 5i, the lowest mode is 12 cm⁻¹. The interpolation dips at q = (1/8, 0, 0) too, where there is no direct result.", "The zone's boundary is listed only where a wave doubles the cell. The softest mode there has 43% of its kinetic energy on Cl, 41% on Re and 17% on O. O moves furthest.", "The displacements are unsettled and may be far off, and the sums at 50 to 200 K are less sure than the rest, since they rest on the longest waves, which the interpolation makes too soft.", "The forces are those of its calculated ferromagnetic order at 0 K.", "The dispersion's lines are in the reciprocal axes of the conventional cell, and run from Γ up to the wave that doubles the primitive cell. A point with * is interpolated, which is least sure for the lowest branches, and can make a real mode imaginary. At ζ = 0 the longitudinal modes have their shift for that direction. Here the interpolation may well make the lowest modes too soft.", "The remaining notes are on the crystal's structure and ground state.", "The magnetic order is undecided, since the lowest states are too close to rank with confidence.", "The gap depends on the order: in r²SCAN+rVV10 and on the same k-points, another state, with opposed spins and no net moment, has a gap that is 0.06 eV wider.", "Where a spin is spread over several atoms, as here, the gap in r²SCAN+rVV10 was typically about half of HSE06's in our tests."]}, "run_times": {"this_property": ["r²SCAN+rVV10 single point, 332 runs (spin-polarised): from 11 s (11 atoms, 128 k-points) to 2.3 min (88 atoms, 12 k-points) on 16 vCPUs, summing to 3.2 h.", "PBEsol+U single point, 4 runs (11 atoms, spin-polarised): from 7 s (3×3×3 k-mesh, light settings) to 16 s (48 k-points) on 4 vCPUs (Intel Xeon), summing to 44 s.", "PBEsol+U search for the lowest filling of the orbitals, 2 runs (11 atoms, spin-polarised, light settings): 6 s (18 k-points) and 7 s (12 k-points) on 4 vCPUs (Intel Xeon).", "PBEsol+U relaxation, 3 runs (11 atoms, spin-polarised): from 8 s (36 k-points, 2 steps) to 24 s (48 k-points, 12 steps) on 16 vCPUs (AMD EPYC), summing to 52 s.", "PBEsol+U single point with band energies, 3 runs (11 atoms, 160 k-points, spin-polarised): from 17 s (bands at 60 k-points) to 27 s (bands at 182 k-points) on 16 vCPUs (AMD EPYC), summing to 61 s.", "PBEsol+U DFPT permittivity and Born charges with their ground state (11 atoms, 72 k-points, further k-points of its own for the field's response, spin-polarised): 31 s on 16 vCPUs (AMD EPYC).", "phonopy, phonon spectrum and thermal properties from given force constants (11 atoms): 11 s on 4 vCPUs (Intel Xeon).", "phonopy, phonon density of states from given force constants (11 atoms): 4 s on 4 vCPUs (Intel Xeon).", "phonopy, phonon dispersion from given force constants (11 atoms): 2 s on 4 vCPUs (Intel Xeon).", "Together these used 51 vCPU-hours."]}}